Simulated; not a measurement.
{"formula": "CaMn2O4", "space_group": "Pbcm", "property": "relaxed structure and ground state", "method": {"name": "r²SCAN+rVV10", "program": "dft", "in_general": "The crystal is relaxed with density functional theory in a plane-wave PAW code, using r²SCAN+rVV10, with spin. That is r²SCAN, a meta-GGA functional, with the nonlocal rVV10 term for dispersion forces. DFT starts from a learned potential's guess (PET-MAD or PET-OMat) where that lies near the starting structure, and from the starting structure too where the guess goes far. A few collinear magnetic orders are tried wherever a moment survives, and the relaxation keeps the starting symmetry unless such an order lowers it. All this is at 0 K, for perfectly ordered crystals, without zero-point energy, spin–orbit coupling or a Hubbard U."}, "values": {"volume_Å3_per_atom": 10.71, "density_g_per_cm3": 4.74, "formation_energy_eV_per_atom": -2.558, "cohesive_energy_eV_per_atom": 5.49, "band_gap_eV": 1.88, "least_direct_gap_eV": 1.88, "magnetic_order": "antiferromagnetic", "net_spin_moment_μB_per_formula_unit": 0.0, "largest_atomic_spin_moment_μB": 3.18}, "structure": {"cell": {"a": 3.143, "b": 9.89, "c": 9.649}, "sites": [["Ca", "4d", 0.1845, 0.1468, 0.25], ["Mn", "8e", 0.2983, 0.6133, 0.5681], ["O", "4c", 0.0975, 0.25, 0], ["O", "4d", 0.3062, 0.8165, 0.25], ["O", "8e", 0.3007, 0.527, 0.1079]], "relaxed_in": "r²SCAN+rVV10", "starting_structure": "a measured one from the Crystallography Open Database", "before_relaxation": {"space_group": "Pbcm", "cell": {"a": 3.149, "b": 9.98, "c": 9.66}, "sites": [["Ca", "4d", 0.185, 0.15, 0.25], ["Mn", "8e", 0.292, 0.613, 0.567], ["O", "4c", 0.099, 0.25, 0], ["O", "4d", 0.31, 0.814, 0.25], ["O", "8e", 0.295, 0.5263, 0.1085]]}}, "measured": ["Measured at 280 K: a = 3.149 Å, b = 9.980 Å and c = 9.660 Å (Zouari et al., Journal of Alloys and Compounds, 2003; COD 9012372). The relaxed volume is 1.2% smaller. In the measured cell, the relaxed fractional coordinates put every atom within 0.04 Å of its measured place."], "notes_on_the_results": {"notes": ["Relaxed CaMn₂O₄: space group Pbcm, 28 atoms in the primitive cell, 10.71 Å³ per atom, 4.74 g/cm³", "Neighbours: Ca has 8 O at 2.28 to 2.63 Å [1 more O at 3.29 Å]. Mn has 6 O (4 at 1.89 to 1.95 and 2 at 2.37 to 2.42 Å) [MnO₆ octahedron, uneven bonds, angles 81 to 94°]. O1 has 4 Mn (2 at 1.95 and 2 at 2.42 Å, the nearest two 101° apart) and 2 Ca at 2.63 Å. O2 has 2 Mn at 1.89 Å (137° apart) and 2 Ca at 2.28 and 2.32 Å. O3 has 3 Mn (1 at 1.90, 1 at 1.91 and 1 at 2.37 Å, the nearest two 99° apart) and 2 Ca at 2.37 and 2.43 Å. The shortest Mn–Mn distance is 2.89 Å, Ca–Mn 3.13 Å and Ca–Ca 3.14 Å.", "Formation energy: −2.558 eV per atom, from fcc Ca (space group Fm-3m), antiferromagnetic δ-Mn (space group Im-3m, lower in r²SCAN+rVV10 than its usual form) and O₂ molecules.", "Magnetism: antiferromagnetic, with no net moment. Spins are opposed in all of the Mn–Mn pairs at 2.89 Å and in all at 3.01 Å. The pairs that O bridges at over 140° are Mn–O–Mn at 4.35 Å (168°), all parallel. The moments within atomic spheres, whose radii are about 0.4 of each atom's shortest bond and so grow with it, are Mn ±3.18, O3 ±0.04 μB.", "This is the lowest state found from 38 collinear starts. On the structure relaxed from parallel spins, rougher runs with fewer k-points give the states these energies in meV per Mn, by the share of Mn–Mn pairs that are opposed: this order (all at 2.90 Å, all at 3.07 Å, all at 3.50 Å and none at 4.39 Å), −58; all at 2.90 Å, none at 3.07 Å, all at 3.50 Å and none at 4.39 Å, −46; all at 2.90 Å, all at 3.07 Å, none at 3.50 Å and none at 4.39 Å, −44; none at 2.90 Å, all at 3.07 Å, all at 3.50 Å and none at 4.39 Å, −41; all at 2.90 Å, none at 3.07 Å, all at 3.50 Å and all at 4.39 Å, −29; parallel, 0. With each relaxed and with the full k-points, this state lies 64 meV per Mn below parallel spins. The list leaves out further states, from −31 up.", "Band gap (r²SCAN+rVV10): 1.88 eV, direct. That is in the zone of the magnetic cell, which is twice as large as the crystal's primitive cell and folds its bands."]}, "run_times": {"this_calculation": ["The learned potential PET-OMat, first guess at the structure, which DFT may not use (28 atoms): 10 s on 4 vCPUs (AMD EPYC).", "r²SCAN+rVV10 single point, 37 runs (spin-polarised): from 8 s (28 atoms, 24 k-points, light settings) to 60 s (56 atoms, 72 k-points) on 16 vCPUs, summing to 11 min.", "r²SCAN+rVV10 single point, 5 runs (28 atoms, 24 k-points, spin-polarised, light settings): 14 to 29 s each on 4 vCPUs (AMD EPYC), summing to 1.7 min.", "r²SCAN+rVV10 relaxation, 4 runs (spin-polarised): from 22 s (28 atoms, 32 k-points, 6 steps) to 86 s (56 atoms, 16 k-points, 6 steps) on 16 vCPUs, summing to 2.8 min.", "r²SCAN+rVV10 single point with band energies, 2 runs (56 atoms, 72 k-points, spin-polarised): 60 s (bands at 4 k-points) and 96 s (bands at 54 k-points) on 16 vCPUs.", "Together these used 4.5 vCPU-hours."]}}